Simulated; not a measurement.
{"formula": "C10H16O4S2", "space_group": "P-1", "property": "effective masses", "method": {"name": "r²SCAN+rVV10 without spin–orbit coupling or phonons, as the bare bands' conductivity masses, averaged over each edge's carriers at 300 K", "program": "The DFT code and BoltzTraP2 26.3.1"}, "notes": ["A carrier's mass is the harmonic mean over directions.", "The distance to the next band is the least at one k-point, among the states within 0.1 eV of the edge.", "Coordinates of k are in the reciprocal axes of the conventional cell.", "The remaining notes are on the crystal's structure and ground state.", "In a crystal of molecules, the gap in r²SCAN+rVV10 was typically 35 to 45% narrower than by G₀W₀ in our tests."], "values": {"electron_mass_mₑ": 3.7, "electron_masses_by_direction_mₑ": {"at 13° from [1−1−1]": 1.8, "at 17° from [1−11]": 6.9, "at 16° from [11−1]": 8.8}, "electron_density_of_states_mass_mₑ": 4.1, "effective_density_of_conduction_states_at_300_K_per_cm3": 2.1e+20, "conduction_bottom_at": "zone-boundary point k = (0.5, 0, 0.5)", "distance_to_the_next_conduction_band_eV": 0.05, "hole_mass_mₑ": 3.8, "hole_masses_by_direction_mₑ": {"at 13° from a": 1.8, "at 15° from b": 6.0, "at 15° from the normal to the ab plane": 17}, "hole_density_of_states_mass_mₑ": 4.6, "effective_density_of_valence_states_at_300_K_per_cm3": 2.5e+20, "valence_top_at": "zone-boundary point k = (0, 0.5, 0.5)", "distance_to_the_next_valence_band_eV": 0.16}, "structure": {"cell": {"a": 5.231, "b": 6.671, "c": 8.869, "alpha": 72.28, "beta": 74.31, "gamma": 84.94}, "sites": [["C", "2i", 0.1317, 0.4504, 0.2368], ["C", "2i", 0.168, 0.5482, 0.6954], ["C", "2i", 0.1623, 0.8939, 0.1501], ["C", "2i", 0.2687, 0.7517, 0.5666], ["C", "2i", 0.2992, 0.8829, 0.2807], ["H", "2i", 0.0529, 0.1008, 0.8047], ["H", "2i", 0.1942, 0.3186, 0.1858], ["H", "2i", 0.2324, 0.4332, 0.3331], ["H", "2i", 0.2098, 0.8885, 0.6116], ["H", "2i", 0.2284, 0.4173, 0.6431], ["H", "2i", 0.2308, 0.0333, 0.0472], ["H", "2i", 0.2646, 0.525, 0.7946], ["H", "2i", 0.4844, 0.7529, 0.5221], ["O", "2i", 0.1545, 0.7769, 0.4293], ["O", "2i", 0.4844, 0.043, 0.7439], ["S", "2i", 0.2636, 0.6752, 0.0643]], "relaxed_in": "r²SCAN+rVV10", "starting_structure": "a measured one from the Crystallography Open Database"}, "ground_state": {"method": "r²SCAN+rVV10", "program": "dft", "energy_above_hull_meV_per_atom": 146, "magnetic_order": "none"}, "notes_on_the_results": {"notes": ["The remaining notes are on the crystal's structure and ground state.", "Its volume ends 6% smaller than in the measured structure from which it began. The calculation leaves out thermal and zero-point expansion."], "on_the_method": {"known_error": "We have no test on crystals of molecules or on bands as narrow as its electrons' and holes', whose masses depend strongly on the functional, and whose real carriers often hop as small polarons."}}, "run_times": {"this_property": ["r²SCAN+rVV10 single point with band energies, 5 runs (32 atoms, 36 k-points): from 9 s (bands at 74 k-points) to 14 s (bands at 320 k-points) on 16 vCPUs (AMD EPYC), summing to 60 s.", "BoltzTraP2, band interpolation and Boltzmann transport (32 atoms, 4 bands, 434 irreducible k-points): 7 s on 4 vCPUs (AMD EPYC).", "Together these used 16 vCPU-minutes."]}}